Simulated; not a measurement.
{"formula": "Mo2C", "space_group": "Pnnm", "property": "shifts of the vibrations at Γ with pressure", "method": {"name": "harmonic modes at Γ, from force constants by perturbation theory in r²SCAN, in cells with 2% less and more volume, with the shape and atoms relaxed", "program": "The DFT code, with our own scripts for the modes and their slopes", "known_error": "In our only test on a metal, Sb, the slope was nearly twice the measured one, while in 14 insulators without moments, half of 62 measured slopes, all under 10 cm⁻¹ per GPa, were met within 0.4."}, "notes": ["A Grüneisen parameter is −d ln ν/d ln V, and a slope is that times the frequency over the bulk modulus, both at zero pressure and 0 K.", "In our tests, two codes' Grüneisen parameters differed by up to 0.15 for lines above 170 cm⁻¹, and mostly by up to 0.4 for those from 90 to 150, and none under 90 was compared. For a line near 90 cm⁻¹ that pressure softens fast, they were −5.9 and −4.4.", "In our tests on 20 non-magnetic metals in r²SCAN, 1.5 times the k-points along each axis changed the highest line's Grüneisen parameter by 3% or less in 18, and by 10 and 14% in the other two.", "The k-points can move a metal's low modes far: in our tests a denser mesh raised one by half in one metal, and made a large imaginary one real in another."], "caution": "Some of these results are doubtful; see the notes after them.", "structure": {"cell": {"a": 4.694, "b": 5.247, "c": 3.019}, "sites": [["Mo", "4g", 0.2415, 0.345, 0], ["C", "2a", 0, 0, 0]], "relaxed_in": "r²SCAN", "starting_structure": "a calculated one from the Alexandria database"}, "values": {"highest_mode_slope_cm-1_per_GPa": 3.6, "highest_mode_gruneisen_parameter": 1.66, "least_gruneisen_parameter_of_modes_from_50_cm-1": 1.42, "modes": [{"frequency_cm-1": 140, "symmetry": "Ag", "allowed_in": "Raman", "gruneisen_parameter": 2.5, "slope_cm-1_per_GPa": 1.1, "kinetic_energy_and_motion": "Mo 100%"}, {"frequency_cm-1": 151, "symmetry": "Au", "allowed_in": "neither Raman nor infrared", "gruneisen_parameter": 1.6, "slope_cm-1_per_GPa": 0.8, "kinetic_energy_and_motion": "Mo 95%"}, {"frequency_cm-1": 175, "symmetry": "B1g", "allowed_in": "Raman", "gruneisen_parameter": 3.42, "slope_cm-1_per_GPa": 2.0, "kinetic_energy_and_motion": "Mo 100%"}, {"frequency_cm-1": 188, "symmetry": "B3u", "allowed_in": "infrared", "gruneisen_parameter": 1.68, "slope_cm-1_per_GPa": 1.0, "kinetic_energy_and_motion": "Mo 96%"}, {"frequency_cm-1": 188, "symmetry": "B3g", "allowed_in": "Raman", "gruneisen_parameter": 1.64, "slope_cm-1_per_GPa": 1.0, "kinetic_energy_and_motion": "Mo 100%"}, {"frequency_cm-1": 191, "symmetry": "B2g", "allowed_in": "Raman", "gruneisen_parameter": 1.82, "slope_cm-1_per_GPa": 1.1, "kinetic_energy_and_motion": "Mo 100%"}, {"frequency_cm-1": 198, "symmetry": "B2u", "allowed_in": "infrared", "gruneisen_parameter": 1.42, "slope_cm-1_per_GPa": 0.9, "kinetic_energy_and_motion": "Mo 97%"}, {"frequency_cm-1": 239, "symmetry": "Ag", "allowed_in": "Raman", "gruneisen_parameter": 1.77, "slope_cm-1_per_GPa": 1.4, "kinetic_energy_and_motion": "Mo 100%"}, {"frequency_cm-1": 313, "symmetry": "B1g", "allowed_in": "Raman", "gruneisen_parameter": 1.7, "slope_cm-1_per_GPa": 1.7, "kinetic_energy_and_motion": "Mo 100%"}, {"frequency_cm-1": 582, "symmetry": "B2u", "allowed_in": "infrared", "gruneisen_parameter": 1.57, "slope_cm-1_per_GPa": 3.0, "kinetic_energy_and_motion": "C 97%; stretches Mo–C"}, {"frequency_cm-1": 593, "symmetry": "B3u", "allowed_in": "infrared", "gruneisen_parameter": 1.69, "slope_cm-1_per_GPa": 3.3, "kinetic_energy_and_motion": "C 92%; stretches Mo–C"}, {"frequency_cm-1": 604, "symmetry": "B2u", "allowed_in": "infrared", "gruneisen_parameter": 1.9, "slope_cm-1_per_GPa": 3.8, "kinetic_energy_and_motion": "C 93%; stretches Mo–C"}, {"frequency_cm-1": 654, "symmetry": "Au", "allowed_in": "neither Raman nor infrared", "gruneisen_parameter": 1.44, "slope_cm-1_per_GPa": 3.1, "kinetic_energy_and_motion": "C 95%; stretches Mo–C"}, {"frequency_cm-1": 655, "symmetry": "B1u", "allowed_in": "infrared", "gruneisen_parameter": 1.51, "slope_cm-1_per_GPa": 3.2, "kinetic_energy_and_motion": "C 94%; stretches Mo–C"}, {"frequency_cm-1": 658, "symmetry": "B3u", "allowed_in": "infrared", "gruneisen_parameter": 1.66, "slope_cm-1_per_GPa": 3.6, "kinetic_energy_and_motion": "C 99%; stretches Mo–C"}], "bulk_modulus_GPa": 306, "percent_change_of_axes_for_1_percent_of_volume": {"a": 0.31, "b": 0.34, "c": 0.35}}, "measured": ["Measured on Mo2C (Pbcn): bulk modulus 307 GPa (by high-pressure x-ray diffraction).", "Measured on Mo2C (phase not stated): bulk modulus 307 GPa."], "ground_state": {"method": "r²SCAN", "program": "dft", "energy_above_hull_meV_per_atom": 0, "magnetic_order": "none"}, "notes_on_the_results": {"notes": ["If it's really a metal, free electrons largely hide the infrared lines.", "A separate calculation of its harmonic spectrum, by frozen waves, found no imaginary mode at its own wavevectors."]}, "run_times": {"this_property": ["r²SCAN relaxation in a fixed cell, 6 runs (6 atoms, 1,152 k-points): from 6 s (1 step) to 20 s (4 steps) on 16 vCPUs, summing to 67 s.", "r²SCAN DFPT Γ-point phonons with their ground state, 3 runs (6 atoms, 1,152 k-points): 2.6 to 3.0 min each on 16 vCPUs (AMD EPYC), summing to 8.2 min.", "Together these used 2.5 vCPU-hours."]}}